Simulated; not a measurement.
{"formula": "BaCeCl5", "space_group": "C2/c", "property": "band gap", "method": {"name": "HSE06, without phonons or spin–orbit coupling", "program": "dft", "known_error": "We have no test on such magnets, and in our tests on 44 magnetic insulators of 3d metals HSE06 missed the measured gap by 0.7 eV on average."}, "notes": ["Coordinates of k are in the reciprocal axes of the conventional cell.", "The remaining notes are on the crystal's structure and ground state.", "r²SCAN+U can choose the wrong magnetic order, or give one to a crystal that really has none."], "caution": "The crystal's structure or ground state is in some doubt; see the notes after the results.", "structure": {"cell": {"a": 5.579, "b": 19.679, "c": 6.993, "beta": 93.09}, "sites": [["Ba", "4e", 0, 0.1742, 0.25], ["Ce", "4e", 0, 0.4221, 0.25], ["Cl", "4e", 0, 0.8706, 0.25], ["Cl", "8f", 0.0068, 0.3087, 0.9942], ["Cl", "8f", 0.2462, 0.4649, 0.6025]], "relaxed_in": "r²SCAN+U (U = 1 eV on Ce)", "starting_structure": "a calculated one, made by putting other elements into a structure from the Materials Project or the Crystallography Open Database and relaxing it with the learned potential PET-OMat"}, "values": {"band_gap_eV": 4.61, "gap_type": "direct", "valence_top_at": "zone-boundary point k = (0.5, 0.5, 0)", "conduction_bottom_at": "zone-boundary point k = (0.5, 0.5, 0)", "least_direct_gap_eV": 4.61, "sizes_of_the_largest_moments_within_atomic_spheres_μB": {"Ce": 0.98}}, "ground_state": {"method": "r²SCAN+U", "program": "dft", "energy_above_hull_meV_per_atom": 3, "band_gap_eV": 1.95, "magnetic_order": "ferromagnetic", "kind_of_order_is_decided_in_this_method": false}, "notes_on_the_results": {"notes": ["Both edges belong to the majority spin.", "The remaining notes are on the crystal's structure and ground state.", "The magnetic order is undecided, since the lowest states are too close to rank with confidence.", "The gap depends on the order: in r²SCAN+U and on the same k-points, another state, with opposed spins and no net moment, has a gap that is 0.06 eV wider."]}, "run_times": {"this_property": ["HSE06 single point with band energies (14 atoms, 36 k-points, bands at 3 k-points, spin-polarised): 27 min on 16 vCPUs (AMD EPYC)."]}}